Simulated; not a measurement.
{"formula": "Cs3Rb2VF9", "space_group": "P-1", "property": "band gap", "method": {"name": "HSE06, without phonons or spin–orbit coupling", "program": "dft", "known_error": "In our tests on 44 magnetic insulators of 3d metals, HSE06 missed the measured gap, mostly an edge of absorption, by 0.7 eV on average, and was usually too wide."}, "notes": ["Excitations within a partly filled d shell can absorb light far below this gap.", "Coordinates of k are in the reciprocal axes of the conventional cell.", "The remaining notes are on the crystal's structure and ground state.", "r²SCAN+U can choose the wrong magnetic order, or give one to a crystal that really has none.", "A U can give moments to a compound with one d electron that really has none, as it does the metal SrVO₃, and VO₂, whose ions really pair.", "With a U, an order of the d orbitals can distort a crystal far more than it really does."], "caution": "The crystal's structure or ground state is in some doubt; see the notes after the results.", "structure": {"cell": {"a": 6.656, "b": 6.857, "c": 8.182, "alpha": 90.26, "beta": 90.76, "gamma": 118.9}, "sites": [["Cs", "1a", 0, 0, 0], ["Cs", "2i", 0.3437, 0.6788, 0.2542], ["Rb", "2i", 0.3271, 0.6657, 0.7828], ["V", "1b", 0, 0, 0.5], ["F", "1c", 0, 0.5, 0], ["F", "1d", 0.5, 0, 0], ["F", "1e", 0.5, 0.5, 0], ["F", "2i", 0.021, 0.8104, 0.65], ["F", "2i", 0.1186, 0.2292, 0.6568], ["F", "2i", 0.2924, 0.0882, 0.4276]], "relaxed_in": "r²SCAN+U (U = 1 eV on V)", "starting_structure": "a calculated one from the Alexandria database"}, "values": {"band_gap_eV": 3.41, "gap_type": "direct", "valence_top_at": "zone-boundary point k = (0, 0.5, −0.5)", "conduction_bottom_at": "zone-boundary point k = (0, 0.5, −0.5)", "least_direct_gap_eV": 3.41, "sizes_of_the_largest_moments_within_atomic_spheres_μB": {"V": 0.78}}, "ground_state": {"method": "r²SCAN+U", "program": "dft", "energy_above_hull_meV_per_atom": 33, "band_gap_eV": 1.51, "magnetic_order": "ferromagnetic", "kind_of_order_is_decided_in_this_method": false}, "notes_on_the_results": {"notes": ["Both edges belong to the majority spin.", "The valence bands are as high at the zone-boundary point k = (0, 0, 0.5), to within 0.01 eV.", "The conduction bands are as low at the zone-boundary point k = (0, 0.5, 0), to within 0.01 eV.", "The remaining notes are on the crystal's structure and ground state.", "The crystal's relaxation moved far from the starting structure.", "The crystal's relaxation began in space group P-3m1 with 15 atoms in the primitive cell, and didn't keep that symmetry.", "The magnetic order is undecided, since the lowest states are too close to rank with confidence."]}, "run_times": {"this_property": ["HSE06 single point with band energies (15 atoms, 24 k-points, bands at 5 k-points, spin-polarised): 86 s on 16 vCPUs (Intel Xeon)."]}}